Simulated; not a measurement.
{"formula": "LaPd2Al", "space_group": "P6_3/mmc", "property": "optical response and colour of a metal", "method": {"name": "r²SCAN", "program": "dft", "known_error": "In our tests on 21 metals, its reflectance near 633 nm missed the measured one by 4 percentage points in the median, but by 19 to 28 in copper, TiN and AuAl₂, and in an earlier test by 38 in VN."}, "notes": ["The spectrum is that of independent particles, without local fields or spin–orbit coupling. The free electrons' damping isn't calculated, but taken as 0.1 eV. The transitions between bands are smeared by 0.1 eV, and their lifetimes, which would smooth peaks and dips, are left out.", "A reflectance is a flat surface's at normal incidence, and the colour is that of its mirror reflection in daylight. They and ε are means over polarisations. The film is free-standing and has that mean ε, and the sunlight is AM1.5G. The sphere is far smaller than the wavelength, and a value for a range is a mean over photon energy. The dip is the lowest clear local minimum from 390 to 750 nm, and its place is only rough.", "r²SCAN misplaces the f levels of La, so the transitions from or to them are unreliable.", "The lowest plasmon is taken as the first energy at which ε₁ rises through zero with an ε₂ under 2, or under 5 if that zero is sharp. The strongest peak of energy loss can lie far higher. Over 8 eV ε₁ often grazes zero, so the plasmon can be many eV wide, and another zero could have counted. Its energy hasn't been tested against measurement."], "structure": {"cell": {"a": 4.409, "c": 9.893}, "sites": [["La", "2c", "1/3", "2/3", 0.25], ["Pd", "4f", "1/3", "2/3", 0.5637], ["Al", "2a", 0, 0, 0]], "relaxed_in": "r²SCAN", "starting_structure": "a calculated one from the Alexandria database"}, "values": {"unscreened_plasma_energy_of_free_electrons_eV": 4.81, "least_unscreened_plasma_energy_over_polarisations_eV": 3.71, "polarisation_of_plasmon_and_onset": "across c", "lowest_plasmon_eV": 12.02, "interband_onset_eV": null, "reflectance_percent": {"450 nm": 38, "550 nm": 43, "633 nm": 50, "650 nm": 52}, "permittivity_at_633_nm": {"ε1": -2.8, "ε2": 9.6}, "dip_in_reflectance": {"wavelength_nm": 490, "reflectance_percent": 35}, "interband_ε2": {"0.5 eV": 83, "0.75 eV": 43, "1 eV": 25, "1.25 eV": 13, "1.5 eV": 9.6, "2 eV": 9.3, "3 eV": 10, "5 eV": 6.7}, "plasmonic_quality_−ε1/ε2_at_633_nm": 0.29, "colour_CIELAB": {"L*": 72, "a*": 6, "b*": 7, "C*": 9}, "sunlight_absorbed_by_an_opaque_piece_percent": 39, "daylight_through_a_10_nm_film_percent": 44, "width_of_hyperbolic_range_eV": 0.0, "absorption_of_a_small_sphere_in_water_um2_per_um3": {"400 to 700 nm": 24, "700 to 1350 nm": 6.5}, "mean_interband_ε2_from_800_to_2500_nm": 30}, "ground_state": {"method": "r²SCAN", "program": "dft", "energy_above_hull_meV_per_atom": 0, "magnetic_order": "none"}, "notes_on_the_results": {"notes": ["The free electrons' plasma energy is 4.81 eV (5.3 across c and 3.7 along c). The plasmon is given for light polarised across c, where the crystal conducts best. That polarisation's ε₁ first rises through zero at 2.37 eV, but with an ε₂ of 6.7 that is too damped to count as a plasmon. The lowest zero that is sharp, or has little loss, is the plasmon at 12.02 eV.", "Up to 8 eV, the mean ε₂ of the transitions between bands has a local peak of 12 at 3.5 eV. For light polarised across c, the ε₂ of the transitions between bands is already over 1 at 0.3 eV, the lowest energy that is looked at, so no onset is given. A clear window, in which it stays under 1 just above the plasmon, is looked for only where the plasmon lies under 5 eV.", "At 633 nm, depending on the polarisation, it reflects 51% across c and 48% along c, a contrast of 3 points.", "Between 0.5 and 5 eV, a small sphere of it in water absorbs with its most prominent peak at 2.32 eV, where its cross-section for each volume is 28 μm² per μm³ and ε is −0.78 + 6.8i for the polarisation that absorbs most. By 5 eV that cross-section has risen further, to 67. The sphere's plasmon needs ε₁ near −3.5 and a small ε₂.", "From 6.23 eV to 6.90 eV, ε₁ is negative for one polarisation and positive for another, and that is the widest of several such stretches. But to count as hyperbolic it has to be larger in size than ε₂ in both, and no such range is 0.05 eV wide. Within that stretch it comes nearest at 6.68 eV, where ε is −1.9 + 3.8i across c and 1.3 + 5.1i along c."]}, "run_times": {"this_property": ["r²SCAN single point with independent-particle optics (8 atoms, 500 k-points, 144 bands, k·p interpolation between the k-points): 83 s on 4 vCPUs (AMD EPYC)."]}}